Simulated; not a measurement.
{"formula": "YbZn2As2", "space_group": "P-3m1", "property": "Seebeck coefficient against doping and temperature", "of": {"carriers": "electrons"}, "method": {"name": "Boltzmann equation at a constant relaxation time, on r²SCAN's bands with spin–orbit coupling", "program": "The DFT code and BoltzTraP2 26.3.1", "known_error": "In our tests on six undoped semimetals at 300 K, it had the wrong sign in four, and missed the measured coefficients by 9 to 177 μV/K. In later tests with the DFT code on ScAs and WSi₂, whose bands overlap by over 1 eV, it had the right signs, and missed their small coefficients by up to 7 μV/K. Our only test on a doped crystal whose bands overlap by over 0.1 eV in r²SCAN was Cu₃SbSe₄, which is really a semiconductor, and there it missed measured coefficients by up to 340 μV/K."}, "notes": ["BoltzTraP2 interpolated the bands from 716 k-points that symmetry leaves distinct, and misses further points near the edges by about 1 meV.", "Each mass is that of one parabolic band with as many electrons and the same conductivity or Seebeck coefficient. Those are of the electrons alone, and count the undoped crystal's own among them.", "The values without an axis are for grains of all orientations side by side.", "While one sign of carrier conducts, the coefficient depends on how the relaxation time changes with energy, and not on its length. The second set of values has scattering in proportion to the density of states, which in doped crystals missed measurements by more, nearly always falling short, and sometimes had the wrong sign. Among undoped semimetals it had the measured sign in CoSi, NbP, NbAs, TaAs and ScAs, but on r²SCAN's bands not in Fe₂VAl.", "Doping only moves the Fermi level in the static crystal's bands, which is crude at 10²¹ per cm³. Phonon drag and polarons are left out, and whether the crystal can be so doped or so heated isn't calculated.", "The remaining notes are on the crystal's structure and ground state.", "r²SCAN binds trivalent Yb too weakly, by about 0.6 eV for each Yb atom beyond its usual error, and divalent YbCl₂ by 0.4, in our tests against measurement."], "caution": "Some of these results are doubtful; see the notes after them.", "structure": {"cell": {"a": 4.155, "c": 6.818}, "sites": [["Yb", "1a", 0, 0, 0], ["Zn", "2d", "1/3", "2/3", 0.365], ["As", "2d", "1/3", "2/3", 0.7444]], "relaxed_in": "r²SCAN", "starting_structure": "a calculated one from the Materials Project"}, "values": {"net_doping_per_cm3": [1e+18, 1e+19, 1e+20, 1e+21], "seebeck_coefficient_microvolt_per_K": {"300 K": [-50, -50, -49, -36], "600 K": [-73, -73, -72, -61], "900 K": [-82, -82, -81, -73]}, "seebeck_coefficient_with_scattering_by_density_of_states_microvolt_per_K": {"300 K": [-106, -106, -99, -16], "600 K": [-60, -60, -57, -33], "900 K": [-53, -53, -52, -42]}, "seebeck_coefficient_by_axis_microvolt_per_K": {"a": {"300 K": [-53, -53, -52, -36], "600 K": [-76, -76, -75, -63], "900 K": [-85, -85, -84, -75]}, "c": {"300 K": [-25, -25, -27, -24], "600 K": [-44, -44, -44, -33], "900 K": [-42, -42, -41, -33]}}, "conductivity_over_relaxation_time_1e18_per_ohm_m_s": {"300 K": [46, 46, 48, 91], "600 K": [79, 79, 81, 110], "900 K": [110, 110, 120, 140]}, "conductivity_over_relaxation_time_by_axis_1e18_per_ohm_m_s": {"a": {"300 K": [63, 63, 65, 130], "600 K": [110, 110, 110, 150], "900 K": [160, 160, 160, 190]}, "c": {"300 K": [12, 12, 13, 20], "600 K": [18, 18, 18, 21], "900 K": [21, 21, 21, 23]}}, "undoped_seebeck_coefficient_microvolt_per_K": {"300 K": -50, "600 K": -73, "900 K": -82}, "undoped_seebeck_coefficient_with_scattering_by_density_of_states_microvolt_per_K": {"300 K": -106, "600 K": -60, "900 K": -53}, "undoped_seebeck_coefficient_by_axis_microvolt_per_K": {"a": {"300 K": -53, "600 K": -76, "900 K": -85}, "c": {"300 K": -25, "600 K": -44, "900 K": -42}}, "undoped_conductivity_over_relaxation_time_1e18_per_ohm_m_s": {"300 K": 46, "600 K": 79, "900 K": 110}, "undoped_conductivity_over_relaxation_time_by_axis_1e18_per_ohm_m_s": {"a": {"300 K": 63, "600 K": 110, "900 K": 160}, "c": {"300 K": 12, "600 K": 18, "900 K": 21}}, "undoped_carriers_of_each_sign_per_cm3": {"300 K": 4.7e+20, "600 K": 8.7e+20, "900 K": 1.4e+21}, "fermi_level_above_the_conduction_band_bottom_eV": {"300 K": [0.13, 0.13, 0.13, 0.24], "600 K": [0.21, 0.21, 0.21, 0.27], "900 K": [0.28, 0.28, 0.29, 0.33]}, "conductivity_mass_in_electron_masses": {"300 K": [0.3, 0.3, 0.3, 0.31], "600 K": [0.32, 0.32, 0.32, 0.33], "900 K": [0.35, 0.35, 0.35, 0.36]}, "seebeck_mass_in_electron_masses": {"300 K": [1.3, 1.3, 1.2, 1.2], "600 K": [1.2, 1.2, 1.2, 1.2], "900 K": [1.2, 1.2, 1.2, 1.2]}, "highest_power_factor_over_relaxation_time_1e10_W_per_m_K2_s": {"300 K": 12, "600 K": 42, "900 K": 77}, "doping_at_that_power_factor_per_cm3": {"300 K": 5e+20, "600 K": 1e+17, "900 K": 1e+17}, "seebeck_coefficient_at_that_power_factor_microvolt_per_K": {"300 K": -45, "600 K": -73, "900 K": -82}, "overlap_of_these_bands_eV": 0.16}, "ground_state": {"method": "r²SCAN", "program": "dft", "energy_above_hull_meV_per_atom": 0, "magnetic_order": "none"}, "notes_on_the_results": {"notes": ["The undoped crystal's own electrons and holes change the coefficient by 10 μV/K or more up to 10²⁰ per cm³ at 300 K, up to 10²¹ at 600 K and up to 10²¹ at 900 K, and the second set's often at heavier doping and lower temperature too. Those values hang on the overlap, and on giving electrons and holes the same relaxation time. r²SCAN can close a real gap. HSE06 gives these bands a gap of 0.55 eV.", "The bands have an overlap of 0.16 eV, against an overlap of 0.18 eV without spin–orbit coupling. A narrow gap or an overlap can change much with the method, and these results with it. r²SCAN puts empty f bands too low and filled ones too high, so these results would be unreliable if the narrow f bands of Yb lay near a band edge, which this calculation doesn't tell.", "Within 0.3 eV of their bottom, the conduction bands have minima at M (3 valleys) and at A (one valley, 0.07 eV higher). Valleys with a barrier of under 15 meV between them count as one.", "If the real crystal has a gap, even HSE06 may leave it too narrow or closed, since the structure was relaxed without one, which can move the bonds that set it.", "The undoped values hang on the overlap, and the coefficient above all on the assumption that electrons and holes have the same relaxation time.", "The highest power factor is sought among the dopings of 10¹⁷ to 10²¹ per cm³ that give the coefficient the carriers' own sign, and leave the Fermi level within 0.5 eV of the overlap. At 600 and 900 K it is still rising at one of those limits. At 300, 600 and 900 K its coefficient is under 100 μV/K in size, so the carriers' own conduction of heat would leave a poor thermoelectric.", "The remaining notes are on the crystal's structure and ground state.", "r²SCAN puts ytterbium's filled 4f states too high, which often closes a gap. In that functional the crystal's electrons nearly fill whole bands, so the real one may well be a semiconductor.", "Spin–orbit coupling takes the ground state's density of states at the Fermi level from 0.14 to 1.52 per eV per atom. So large a change may come from a sharp peak, and is then unreliable."]}, "run_times": {"this_property": ["r²SCAN+SOC single point with band energies, 4 runs (5 atoms, 600 k-points): from 14 s (bands at 54 k-points) to 29 s (bands at 254 k-points) on 16 vCPUs (Intel Xeon), summing to 96 s.", "BoltzTraP2, band interpolation and Boltzmann transport (5 atoms, 9 bands, 716 irreducible k-points): 35 s on 4 vCPUs (AMD EPYC).", "BoltzTraP2, band interpolation and search for valleys (5 atoms, 9 bands, 716 irreducible k-points): 32 s on 4 vCPUs (AMD EPYC).", "Together these used 30 vCPU-minutes."]}}